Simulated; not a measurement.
{"formula": "SrRuO3", "space_group": "Pnma", "property": "plasma frequency and Fermi velocity", "method": {"name": "r²SCAN", "program": "The DFT code and BoltzTraP2 26.3.1", "known_error": "In our tests on 28 metals, its plasma frequencies missed the measured ones by 13% in the median and were mostly too high, most of all in the magnets Fe and FeSn, at 1.7 and 2.6 times the measured."}, "notes": ["BoltzTraP2 interpolated the bands from 2592 irreducible k-points. The sums over the Fermi surface are at 300 K, without spin–orbit coupling. The plasma frequency is Drude's, unscreened. All electrons are taken to have one mean free path λ, which isn't calculated. Correlations that make electrons heavier are left out.", "These are the figures of the magnetic order that is given, and can change much with that order.", "The remaining notes are on the crystal's structure and ground state.", "Without a U, r²SCAN can turn an insulating oxide or halide with moments into a metal.", "r²SCAN can give a metal moments that are too large, or that the real one lacks, and can choose the wrong order."], "caution": "Some of these results are doubtful; see the notes after them.", "values": {"plasma_frequency_eV": 2.93, "rms_fermi_velocity_1e5_m_per_s": 4.19, "resistivity_times_mean_free_path_1e-16_ohm_m2": 24.8, "lowest_plasma_frequency_eV": 2.85, "highest_plasma_frequency_eV": 3.04, "resistivity_times_mean_free_path_along_best_axis_1e-16_ohm_m2": 23.8, "resistivity_times_mean_free_path_along_worst_axis_1e-16_ohm_m2": 25.5, "spin_polarisation_of_current_percent": -100}, "measured": ["Measured on SrRuO3 (Pnma): plasma energy 3.41 eV (film, Drude-Lorentz fit to ellipsometry)."], "structure": {"cell": {"a": 5.543, "b": 7.848, "c": 5.579}, "sites": [["Sr", "4c", 0.0227, 0.25, 0.4968], ["Ru", "4a", 0, 0, 0], ["O", "4c", 0.4957, 0.25, 0.556], ["O", "8d", 0.2206, 0.5291, 0.7208]], "relaxed_in": "r²SCAN", "starting_structure": "a calculated one from the Materials Project"}, "ground_state": {"method": "r²SCAN", "program": "dft", "energy_above_hull_meV_per_atom": 0, "magnetic_order": "ferromagnetic"}, "notes_on_the_results": {"notes": ["The plasma frequency is 3.04 eV along b, 2.89 along a and 2.85 along c, with a root mean square of 2.93.", "The resistivity times λ is 23.8 × 10⁻¹⁶ Ω m² along b, 25.2 along a and 25.5 along c, with a harmonic mean of 24.8.", "The mean plasma frequency is 0.00 eV for the majority spin and 2.93 eV for the minority spin, which add in squares. In these sums the two spins have 0.00 and 0.23 states per eV and atom. With one relaxation time, the current's spin polarisation is 100%, in favour of the minority spin.", "A check of the slopes at some points suggests that the interpolation makes the plasma frequency about 3% too low.", "The remaining notes are on the crystal's structure and ground state.", "The ground state leaves out spin–orbit coupling, which is strong on Ru, and can change or remove the moments, and with them the order and any gap."]}, "run_times": {"this_property": ["r²SCAN single point with band energies, 16 runs (20 atoms, 392 k-points, spin-polarised): from 38 s (bands at 64 k-points) to 3.5 min (bands at 385 k-points) on 16 vCPUs, summing to 29 min.", "BoltzTraP2, band interpolation and Boltzmann transport, 5 runs (20 atoms): from 3 s (14 bands, 64 irreducible k-points) to 41 s (15 bands, 2,592 irreducible k-points) on 4 vCPUs (Intel Xeon), summing to 62 s.", "Together these used 7.9 vCPU-hours."]}}